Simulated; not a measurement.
{"material": "amorphous Ta₈₀Y₁₄Zr₆ oxide", "nominal_atomic_percent": {"O": 69.97, "Ta": 24.02, "Y": 4.2, "Zr": 1.8}, "how_its_cells_were_made": "The learned potential PET-MAD-S 1.6 cooled 6 melts of about 100 atoms (starting temperature 4200 to 4400 K) at 92 to 98 K/ps, with its pressure corrected to DFT's, to 45% of their starting temperature, and then to 300 K in a few ps. VASP, in r²SCAN+rVV10 without spin, then relaxed each glass's atoms and volume at 0 K. Springs kept the hot anions from pairing. So fast a quench leaves more disorder than a real glass has, and the composition may really crystallise or unmix.", "cell": "Number 1 of 6. One cell's values scatter about the glass's.", "atoms_in_the_cell": {"O": 70, "Ta": 24, "Y": 4, "Zr": 2}, "structure": {"method": "A learned potential's quench, last relaxed in r²SCAN+rVV10 by our DFT code.", "cubic_cell_side_angstrom": 11.033, "positions_angstrom": {"O": [[9.49, 4.43, 0.38], [0.27, 9.17, 1.02], [9.4, 0.06, 2.95], [3.76, 9.41, 1.2], [10.21, 2.81, 2.31], [9.33, 8.44, 5.98], [7.15, 9.03, 7.51], [10.58, 6.7, 9.73], [4.42, 8.47, 9.28], [9.66, 5.71, 6.71], [1.69, 10.73, 3.21], [4.51, 8.55, 3.36], [0.14, 5.78, 1.65], [7.55, 9.17, 1.84], [2.03, 1.69, 6.65], [7.92, 2.18, 7.34], [3.64, 0.54, 5.17], [4.31, 1.1, 10.81], [7.75, 1.74, 1.02], [9.05, 2.4, 4.89], [6.27, 2.79, 10.04], [4.54, 6.08, 7.97], [10.03, 0.16, 8.14], [5.95, 9.85, 11.01], [0.94, 4.33, 6.12], [3.44, 10.84, 8.39], [5.58, 0.38, 2.1], [8.57, 7.05, 0.48], [2.15, 5.5, 3.95], [6.56, 9.61, 4.14], [3.35, 7.11, 5.41], [3.9, 5.67, 2.01], [4.3, 2.46, 8.1], [2.64, 4.32, 7.92], [4.1, 4.55, 5.77], [0.93, 3.41, 0.39], [10.5, 0.89, 0.32], [10.42, 2.75, 6.95], [1.01, 2.08, 4.05], [10.74, 0.45, 5.39], [5.52, 6.05, 4.18], [0.75, 6.9, 5.56], [8.89, 9.38, 10.12], [11.01, 8.47, 8.03], [8.24, 5.08, 8.85], [1.9, 6.06, 10.42], [11.02, 8.81, 4.08], [7.73, 4.48, 5.35], [4.9, 8.87, 6.52], [1.42, 1.86, 9.27], [2.05, 0.05, 0.25], [0.18, 4.24, 9.02], [6.79, 6.63, 6.73], [7.29, 5.15, 2.01], [1.58, 9.92, 6.03], [2.09, 6.79, 7.64], [1.93, 8.99, 9.91], [10.47, 4.87, 4.02], [9.03, 2.51, 9.72], [6.05, 4.11, 7.63], [5.85, 7.42, 1.16], [2.72, 2.34, 1.82], [8.19, 10.83, 5.78], [5.33, 5.25, 10.37], [9.35, 7.07, 3.12], [5.74, 0.54, 6.72], [3.42, 3.51, 10.3], [5.41, 3.43, 1.54], [6.9, 7.51, 9.43], [2.11, 7.83, 2.68]], "Ta": [[8.99, 5.83, 1.73], [1.79, 0.46, 4.99], [9.3, 1.01, 6.73], [1.3, 7.41, 9.15], [6.42, 9.98, 6.04], [4.44, 4.3, 8.85], [1.11, 3.06, 7.85], [2.46, 2.05, 0.03], [0.15, 8.6, 6.04], [0.27, 5.1, 10.69], [1.86, 9.57, 1.77], [6.09, 5.17, 5.83], [5.5, 7.77, 7.98], [7.6, 3.4, 8.77], [10.16, 1.5, 3.72], [2.49, 5.5, 6.14], [3.81, 6.85, 3.63], [5.83, 1.87, 0.76], [5.54, 5.55, 1.15], [9.45, 2.34, 0.5], [5.66, 9.53, 2.16], [7.46, 8.6, 10.92], [3.91, 1.0, 7.12], [9.79, 4.28, 5.65]], "Y": [[10.97, 10.34, 10.01], [8.79, 9.2, 3.78], [1.33, 3.79, 2.67], [8.8, 7.23, 8.04]], "Zr": [[0.42, 6.87, 3.5], [3.84, 10.1, 10.28]]}}, "density": {"method": "The volume that VASP's r²SCAN+rVV10 gave after the learned potential's quench.", "known_error": "It was 4% from the measured density (root mean square) in 45 oxide glasses and dense films.", "g_per_cm3": 7.42}, "thermal_conductivity": {"method": "Calculated by the harmonic theory of Allen and Feldman, in r²SCAN+rVV10 without spin, by our plane-wave PAW DFT code. That relaxed the cell's atoms again at its volume, to 0.003 eV/Å, and found its force constants by perturbation theory, at 500 eV and Γ. They were interpolated to 4×4×4 wavevectors, with the long-ranged forces of the Born charges. A mode's diffusivity sums its couplings to the others by the heat flux, and we gave that sum's delta function a Gaussian's standard deviation of 1.1 meV, which is four spacings of the lower half of the modes. The modes have Bose–Einstein statistics, and the structure is frozen at every temperature. Anharmonicity, the long free paths of sound waves, any electrons' heat and a film's interfaces are left out.", "known_error": "It usually reads low, and it failed its check on films. For about 55 bulk oxide glasses at room temperature, it gave a median 0.8 of the measured value, and 0.65 to 1.1 for eight in ten. About a quarter of those were measured as diffusivities, which we multiplied by our own heat capacities. For 19 oxide and nitride films the median was 0.8 too, but that range was 0.5 to 1.6, and it predicted the changes between one laboratory's films no better than assuming none. In–Zn and In–Ga–Zn oxides read 0.45 to 0.75, and no oxide of Hf or Zr could be checked. Other temperatures are nearly unchecked, and the cold values can be much lower still, as Si₃N₄'s was at 100 K.", "at_300_k_w_per_m_k": 0.707, "along_x_y_and_z_at_300_k_w_per_m_k": [0.681, 0.703, 0.735], "by_temperature_w_per_m_k": {"100 K": 0.365, "150 K": 0.492, "200 K": 0.586, "250 K": 0.655, "300 K": 0.707, "400 K": 0.774, "500 K": 0.813, "600 K": 0.837}}, "dielectric_response": {"method": "Perturbation theory in r²SCAN+rVV10 by our DFT code, on a shifted 2×2×2 mesh, with the ions' part from the harmonic modes at Γ. One soft mode can dominate that part in a cell.", "known_error": "These weren't themselves checked against measurements. In 356 oxide cells both constants were a median 2% above those of a method in VASP, whose static constant erred by about 25% against measured oxides. That one was 1.6 to 1.8 times too high for five of nine films with much La or Zr, and only 0.4 to 0.6 of the four highest measured constants, those of Nb₂O₅, SrTa₂O₆, LaLuO₃ and a bismuth borate.", "electronic_dielectric_constant": 4.29, "static_dielectric_constant": 18.9, "mean_born_charges_e": {"O": -2.42, "Ta": 5.89, "Y": 4.3, "Zr": 5.33}}, "run_times": ["r²SCAN+rVV10 relaxation, perturbation theory with a field and Allen–Feldman sums in our DFT code (100 atoms): 545 s on 16 vCPUs (AMD EPYC)."]}